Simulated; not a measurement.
{"formula": "PrRu2Al10", "space_group": "Cmcm", "property": "electric field gradients and quadrupole couplings", "method": {"name": "r²SCAN", "program": "our DFT code", "known_error": "In our tests on 74 crystals, 83 quadrupole couplings of various elements lay typically 10% from the measured ones, and within 25% four times in five, though small ones can be far off."}, "notes": ["The gradients are for atoms at rest. Vzz is the tensor's principal value of largest size. A coupling is the size of eQVzz/h, for the isotope's tabulated quadrupole moment Q (Stone, IAEA, INDC(NDS)-0833, 2021). A site's number counts its element's sites in the structure's order.", "In our tests on five metals of lanthanides with 4f in the core, each relaxed in both codes, our DFT code's and VASP's gradients at atoms other than the lanthanide and Pt differed by up to a quarter, and small ones and their asymmetries by more.", "Any hyperfine field from the 4f moments of Pr is left out.", "The remaining notes are on the crystal's structure and ground state.", "Pr is calculated as trivalent, with its 4f electrons held in the core, so their moment and levels are left out. Its PAW file is pslibrary's, regenerated with an added f projector that was set by agreement with VASP."], "caution": "Some of these results are doubtful; see the notes after them.", "structure": {"cell": {"a": 9.085, "b": 10.265, "c": 9.149}, "sites": [["Pr", "4c", 0, 0.1231, 0.25], ["Ru", "8d", 0.25, 0.25, 0], ["Al", "8e", 0.2287, 0, 0], ["Al", "8f", 0, 0.1624, 0.6014], ["Al", "8f", 0, 0.3779, 0.0515], ["Al", "8g", 0.1484, 0.6304, 0.25], ["Al", "8g", 0.2274, 0.3645, 0.25]], "relaxed_in": "r²SCAN", "starting_structure": "a calculated one from the Materials Project"}, "values": {"sites": {"Pr": {"Vzz_1e21_V_per_m2": null}, "Ru": {"Vzz_1e21_V_per_m2": 2.32, "asymmetry": 0.24, "isotope": "101Ru", "quadrupole_coupling_size_MHz": 25.8, "highest_NQR_line_MHz": 7.65}, "Al1": {"Vzz_1e21_V_per_m2": -4.02, "asymmetry": 0.01, "Vzz_axis": "along b (towards a neighbouring Ru)", "isotope": "27Al", "quadrupole_coupling_size_MHz": 14.2, "highest_NQR_line_MHz": 4.27}, "Al2": {"Vzz_1e21_V_per_m2": 2.5, "asymmetry": 0.09, "Vzz_axis": "at 64° to its shortest bond (to Al)", "isotope": "27Al", "quadrupole_coupling_size_MHz": 8.86, "highest_NQR_line_MHz": 2.65}, "Al3": {"Vzz_1e21_V_per_m2": 3.12, "asymmetry": 0.07, "Vzz_axis": "at 44° to its shortest bond (to Al)", "isotope": "27Al", "quadrupole_coupling_size_MHz": 11.1, "highest_NQR_line_MHz": 3.31}, "Al4": {"Vzz_1e21_V_per_m2": -0.68, "asymmetry": 0.86, "Vzz_axis": "along a (towards a neighbouring Al)", "isotope": "27Al", "quadrupole_coupling_size_MHz": 2.41, "highest_NQR_line_MHz": 0.654}, "Al5": {"Vzz_1e21_V_per_m2": 2.89, "asymmetry": 0.64, "Vzz_axis": "along a", "isotope": "27Al", "quadrupole_coupling_size_MHz": 10.3, "highest_NQR_line_MHz": 2.88}}}, "ground_state": {"method": "r²SCAN", "program": "our DFT code", "energy_above_hull_meV_per_atom": 0, "magnetic_order_without_4f_moments": "none"}, "notes_on_the_results": {"notes": ["In 10²¹ V/m², Vzz comes out as −1.36 (asymmetry 0.43) at Pr. That isn't given as a value, since the 4f electrons are frozen as a round shell, which leaves out their own gradient.", "By Löwdin's projections, Al1's p orbital along the axis of Vzz holds 0.80 electrons, and the two across it 0.64 each on average; Al3's p orbital along the axis of Vzz holds 0.61 electrons, and the two across it 0.76 each on average; Al5's p orbital along the axis of Vzz holds 0.65 electrons, and the two across it 0.78 each on average. These counts move charge from anions to cations, so they compare only between sites with like neighbours, and to about 0.03 electron. In our tests an imbalance of under 0.2 electron followed the gradient poorly.", "At Ru, a coarser mesh of k-points may change the gradient by up to a quarter, or by 0.04 × 10²¹ V/m² where it is small.", "Where the asymmetry is near 1, Vzz's sign and axis say little."]}, "run_times": {"this_property": ["Our DFT code, r²SCAN single point with electric field gradients, 2 runs (26 atoms): 12 s (128 k-points) and 14 s (256 k-points) on 16 vCPUs (AMD EPYC).", "Our DFT code, r²SCAN single point (26 atoms, 240 k-points): 21 s on 16 vCPUs (AMD EPYC).", "Together these used 13 vCPU-minutes."]}}